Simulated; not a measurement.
{"formula": "(O2)Bi2F6", "space_group": "Cmce", "property": "band gap and magnetic moments under pressure", "method": {"name": "r²SCAN+rVV10, from cells of slightly less and more volume with the shape and atoms relaxed, at 0 K", "program": "dft", "known_error": "In our tests of r²SCAN on nine mostly stiff crystals without moments, the gap's dE/d ln V was on average 1.0 eV from the measured one and its dE/dP 7 meV per GPa, though a soft crystal's error per GPa can be many times that, and those tests say nothing of a magnet's slopes."}, "notes": ["Its molecules, chains or layers are only weakly bound to one another, so the modulus, and any slope per GPa, is rough.", "The slopes leave out spin–orbit coupling, which can change them.", "The remaining notes are on the crystal's structure and ground state.", "Where the moments lie on non-metals, the gap in r²SCAN+rVV10 can be far narrower than a hybrid functional's.", "r²SCAN+rVV10 can choose the wrong magnetic order, or give one to a crystal that really has none."], "values": {"gap_slope_with_pressure_meV_per_GPa": -245, "gap_slope_with_log_volume_eV": 4.54, "least_direct_gap_slope_with_log_volume_eV": 3.73, "log_moment_slope_with_log_volume": 0.04, "hydrostatic_bulk_modulus_GPa": 18.5}, "structure": {"cell": {"a": 8.729, "b": 9.365, "c": 7.394}, "sites": [["Bi", "8e", 0.25, 0.1912, 0.25], ["O", "8f", 0, 0.0178, 0.0779], ["F", "8f", 0, 0.2375, 0.303], ["F", "16g", 0.2169, 0.1311, 0.5764]], "relaxed_in": "r²SCAN+rVV10", "starting_structure": "a calculated one from the Alexandria database"}, "ground_state": {"method": "r²SCAN+rVV10", "program": "dft", "energy_above_hull_meV_per_atom": 107, "band_gap_eV": 2.48, "band_gap_with_spin_orbit_eV": 2.47, "magnetic_order": "antiferromagnetic"}, "notes_on_the_results": {"notes": ["With 2% less and more volume (steps of 0.02 in ln V), and the shape and atoms relaxed, in the same magnetic order, the pressure changes by +0.41 and −0.33 GPa, which is a bulk modulus of 18.5 GPa. Each 1% of volume changes a by 0.15%, b by 0.74% and c by 0.11%.", "The r²SCAN+rVV10 gap changes by −94 meV when squeezed and by +87 meV when stretched, so dE/d ln V is 4.54 eV and dE/dP is −245.4 meV per GPa.", "The least direct gap changes by −77 meV when squeezed and by +72 meV when stretched, so its dE/d ln V is 3.73 eV and its dE/dP is −201.5 meV per GPa.", "The integral of the spin density's size, which is 0.21 μB per atom, changes by −0.08% when squeezed and by +0.07% when stretched, so d ln m/d ln V is 0.04.", "The remaining notes are on the crystal's structure and ground state.", "The crystal's relaxation began in space group P2_1/c with 20 atoms in the primitive cell, and ended within 0.03 Å of the higher symmetry of space group Cmce."]}, "run_times": {"this_property": ["r²SCAN+rVV10 relaxation in a fixed cell, 7 runs (20 atoms, 150 k-points, spin-polarised): from 30 s (1 step) to 74 s (5 steps) on 16 vCPUs (AMD EPYC), summing to 6.8 min.", "r²SCAN+rVV10 single point with band energies, 3 runs (20 atoms, 150 k-points, spin-polarised): from 27 s to 32 s (both of those: bands at 70 k-points) on 16 vCPUs (AMD EPYC), summing to 89 s.", "Together these used 2.2 vCPU-hours."]}}